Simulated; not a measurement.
{"material": "amorphous Zr₉₀Al₁₀ oxynitride with 25% N", "nominal_atomic_percent": {"Al": 3.66, "N": 15.85, "O": 47.56, "Zr": 32.93}, "how_its_cells_were_made": "The learned potential PET-MAD-S 1.6 cooled 6 melts of about 99 atoms (starting temperature 3800 to 4100 K) at 84 to 760 K/ps, with its pressure corrected to DFT's, to 45% of their starting temperature, and then to 300 K in a few ps. VASP, in r²SCAN+rVV10 without spin, then relaxed each glass's atoms and volume at 0 K. Springs kept the hot anions from pairing. So fast a quench leaves more disorder than a real glass has, and the composition may really crystallise or unmix.", "cells": 6, "density": {"method": "The volume that VASP's r²SCAN+rVV10 gave after the learned potential's quench.", "known_error": "It was 4% from the measured density (root mean square) in 45 oxide glasses and dense films.", "g_per_cm3": 5.39}, "thermal_conductivity": {"method": "Calculated by the harmonic theory of Allen and Feldman, in r²SCAN+rVV10 without spin, by our plane-wave PAW DFT code. That relaxed each cell's atoms again at its volume, to 0.003 eV/Å, and found its force constants by perturbation theory, at 500 eV and Γ. They were interpolated to 4×4×4 wavevectors, with the long-ranged forces of the Born charges. A mode's diffusivity sums its couplings to the others by the heat flux, and we gave that sum's delta function a Gaussian's standard deviation of 1.1 to 1.2 meV, which is four spacings of the lower half of the modes. The modes have Bose–Einstein statistics, and the structure is frozen at every temperature. Anharmonicity, the long free paths of sound waves, any electrons' heat and a film's interfaces are left out.", "known_error": "It usually reads low, and it failed its check on films. For about 55 bulk oxide glasses at room temperature, it gave a median 0.8 of the measured value, and 0.65 to 1.1 for eight in ten. About a quarter of those were measured as diffusivities, which we multiplied by our own heat capacities. For 19 oxide and nitride films the median was 0.8 too, but that range was 0.5 to 1.6, and it predicted the changes between one laboratory's films no better than assuming none. In–Zn and In–Ga–Zn oxides read 0.45 to 0.75, and no oxide of Hf or Zr could be checked. Other temperatures are nearly unchecked, and the cold values can be much lower still, as Si₃N₄'s was at 100 K.", "numerical_tests": "In tests on three to fourteen oxide cells each, other k-points, a higher cutoff or HSE06 moved the value at 300 K by under 2%. Twice the atoms moved Al₂O₃'s by 2%, and SiO₂'s by −1 ± 8%. VASP's force constants, with our own sum, agreed within 3% in two cells.", "cautions": ["Some of these results are doubtful; see the notes after them."], "at_300_k_w_per_m_k": 1.03, "its_standard_error_over_the_cells": 0.01, "by_cell_at_300_k_w_per_m_k": {"1": 1.04, "2": 1.0, "3": 0.997, "4": 1.06, "5": 1.04, "6": 1.06}, "thermal_diffusivity_at_300_k_mm2_per_s": 0.419, "by_temperature_w_per_m_k": {"100 K": 0.492, "150 K": 0.703, "200 K": 0.853, "250 K": 0.958, "300 K": 1.03, "400 K": 1.12, "500 K": 1.17, "600 K": 1.2}, "notes_on_the_results": {"cautions": ["In cells 3 and 4, some interpolated modes away from Γ are imaginary, and are left out.", "In cell 3, halving or doubling the Gaussian changes the value at 100 K by 11%."]}}, "minimum_thermal_conductivity": {"method": "Cahill and Pohl's formula, for comparison, with the speeds of sound from Voigt's averages of VASP's r²SCAN+rVV10 elastic constants. For those a learned potential proposed how the ions follow a strain.", "known_error": "For about 75 oxides and nitrides, the value at 300 K was a median 1.0 times the measured one, and 0.7 to 1.6 for eight in ten. Such cells' Young's moduli average about a fifth under the measured ones, so the speeds are probably a tenth low.", "longitudinal_and_transverse_speeds_km_per_s": [6.24, 3.27], "at_300_k_w_per_m_k": 1.1, "at_high_temperature_w_per_m_k": 1.3}, "thermodynamics": {"method": "Our harmonic sums over the same r²SCAN+rVV10 modes of our DFT code, at constant volume.", "known_error": "They weren't checked against measurements. They leave out anharmonicity, expansion, the glass transition and the configurational entropy.", "heat_capacity_j_per_g_k": {"100 K": 0.172, "150 K": 0.274, "200 K": 0.354, "250 K": 0.414, "300 K": 0.457, "400 K": 0.512, "500 K": 0.543, "600 K": 0.562}, "vibrational_entropy_at_300_k_j_per_k_and_mole_of_atoms": 18.3, "zero_point_energy_mev_per_atom": 70.2}, "vibrations": {"method": "Our sums over the same harmonic r²SCAN+rVV10 modes and Allen–Feldman diffusivities of our DFT code, with the cells pooled. A participation ratio is 1 where all atoms share a mode's energy equally.", "known_error": "They weren't checked against measurements. In four cells of various glasses, VASP's wavenumbers agreed within about 5 cm⁻¹ (root mean square). So small a cell describes the lowest band poorly, and overstates a localised mode's participation ratio.", "columns": ["per cent of the modes", "their mean diffusivity in mm²/s", "per cent of the conductivity at 300 K", "their mean participation ratio at Γ", "per cent of the infrared intensity at Γ, by the Born charges of every cell"], "by_wavenumber_per_cm": {"0 to 50": [0.8, 1.6, 4.3, 0.17, 0.0], "50 to 100": [5.0, 0.685, 10.8, 0.27, 0.9], "100 to 150": [8.6, 0.54, 14.4, 0.31, 2.0], "150 to 200": [9.1, 0.499, 13.6, 0.35, 3.6], "200 to 250": [8.9, 0.442, 11.4, 0.41, 6.3], "250 to 300": [8.8, 0.398, 9.7, 0.44, 10.3], "300 to 350": [8.1, 0.342, 7.3, 0.45, 12.4], "350 to 400": [7.6, 0.333, 6.2, 0.41, 13.8], "400 to 450": [7.8, 0.338, 6.0, 0.38, 14.0], "450 to 500": [7.6, 0.313, 5.0, 0.35, 11.5], "500 to 550": [6.5, 0.29, 3.7, 0.33, 9.0], "550 to 600": [5.4, 0.268, 2.5, 0.3, 6.3], "600 to 650": [3.1, 0.257, 1.3, 0.27, 2.0], "650 to 700": [3.9, 0.298, 1.7, 0.29, 2.3], "700 to 750": [3.7, 0.273, 1.3, 0.24, 2.1], "750 to 800": [2.8, 0.201, 0.6, 0.13, 1.6], "800 to 850": [1.8, 0.141, 0.2, 0.09, 1.4], "850 to 900": [0.5, 0.064, 0.0, 0.04, 0.4], "900 to 950": [0.1, 0.017, 0.0, 0.02, 0.1]}}, "dielectric_response": {"method": "Perturbation theory in r²SCAN+rVV10 by our DFT code, on a shifted 2×2×2 mesh, with the ions' part from the harmonic modes at Γ. One soft mode can dominate that part in a cell, so these are medians over every cell.", "known_error": "These weren't themselves checked against measurements. In 356 oxide cells both constants were a median 2% above those of a method in VASP, whose static constant erred by about 25% against measured oxides. That one was 1.6 to 1.8 times too high for five of nine films with much La or Zr, and only 0.4 to 0.6 of the four highest measured constants, those of Nb₂O₅, SrTa₂O₆, LaLuO₃ and a bismuth borate.", "electronic_dielectric_constant": 5.48, "static_dielectric_constant": 25.9, "mean_born_charges_e": {"Al": 2.99, "N": -3.28, "O": -2.66, "Zr": 5.08}}, "notes_on_the_results": {"remarks": ["2 of the 6 melts showed Bragg peaks at first, and ended amorphous only when cooled again, faster."]}, "run_times": ["r²SCAN+rVV10 relaxation, perturbation theory with a field and Allen–Feldman sums in our DFT code, 6 runs (96 to 101 atoms): 438 to 633 s each on 16 vCPUs (AMD EPYC)."]}